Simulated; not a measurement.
{"formula": "CsFeHfS3", "space_group": "P-1", "property": "magnetic ground state among collinear orders", "method": {"name": "r²SCAN", "program": "dft", "known_error": "On insulators without a U in our tests, it told rightly whether a magnet has a net moment or is an antiferromagnet in 124 of 135, missed measured ordered moments by 0.4 μB on average, and gave an order to 9 of 22 that really have none. Its competing phases and elements may have used any of our builds. Put on one zero, their energies agreed within 0.13 meV per atom in nine of ten, but about one magnetic run in fifty ended in another state."}, "notes": ["The moments are spins alone, and a site's is that within a sphere whose radius is about 0.4 of its atom's shortest bond.", "A label such as Fe2 counts that element's sites, in the structure's order.", "The values with spin–orbit coupling rest on a further run, with no atom moved and the spins started along c. All the others leave it out.", "r²SCAN's large moments can open a gap in a chalcogenide or pnictide of Fe, Co or Ni that is really a metal, as FeSe is, though a real gap may also be over twice as wide.", "r²SCAN puts the magnetic metals Cr, Fe and Co too low in energy beside many of their compounds, so this crystal's energy above the hull may be too high."], "caution": "Some of these results are doubtful; see the notes after them.", "structure": {"cell": {"a": 7.489, "b": 9.102, "c": 9.724, "alpha": 116.29, "beta": 90.3, "gamma": 90.2}, "sites": [["Cs", "2i", 0.1234, 0.2685, 0.248], ["Cs", "2i", 0.3763, 0.7315, 0.7544], ["Fe", "2i", 0.1077, 0.4224, 0.9037], ["Fe", "2i", 0.3645, 0.5931, 0.1085], ["Hf", "2i", 0.1255, 0.8106, 0.3381], ["Hf", "2i", 0.3854, 0.1814, 0.6567], ["S", "2i", 0.1255, 0.7171, 0.0487], ["S", "2i", 0.1276, 0.9812, 0.6399], ["S", "2i", 0.1298, 0.3681, 0.6463], ["S", "2i", 0.3732, 0.6319, 0.3614], ["S", "2i", 0.3743, 0.023, 0.3594], ["S", "2i", 0.374, 0.3057, 0.9487]], "relaxed_in": "r²SCAN", "starting_structure": "a calculated one from the Alexandria database"}, "values": {"magnetic_order": "antiferromagnetic", "kind_of_order_is_decided_in_this_method": true, "net_moment_μB_per_formula_unit": 0.0, "site_moments_μB": {"Fe2": [2.7, -2.7], "Fe1": [2.88, -2.88], "Hf2": [0.08, -0.08], "Hf1": [0.11, -0.11], "S6": [0.03, -0.03], "S1": [0.07, -0.07]}, "with_spin_orbit": {"sizes_of_spin_moments_μB": {"Fe": {"from": 2.69, "to": 2.88}}}, "without_it_on_the_same_k_points": {"sizes_of_spin_moments_μB": {"Fe": {"from": 2.7, "to": 2.88}}}, "list_of_orders_from_another_structure_or_filling": [{"order": "spins opposed in half of the Fe–Fe pairs at 2.67 Å, half at 8.28 Å and half at 8.74 Å", "energy_meV_per_magnetic_atom": -71}, {"order": "spins opposed in all of the Fe–Fe pairs at 2.67 Å, all at 8.28 Å and all at 8.74 Å", "energy_meV_per_magnetic_atom": -69}, {"order": "spins opposed in all of the Fe–Fe pairs at 2.67 Å, none at 8.28 Å and none at 8.74 Å", "energy_meV_per_magnetic_atom": -69}, {"order": "the ground state's order (spins opposed in 1/4 of the Fe–Fe pairs at 2.67 Å, 1/4 at 8.28 Å and 3/4 at 8.74 Å)", "energy_meV_per_magnetic_atom": -65}, {"order": "parallel spins", "energy_meV_per_magnetic_atom": 0}]}, "ground_state": {"method": "r²SCAN", "program": "dft", "energy_above_hull_meV_per_atom": 23}, "notes_on_the_results": {"notes": ["By their coarse meshes of k-points, the list's energies can be several meV off.", "The runs in the list of orders had another structure, spin state or filling of the orbitals than the ground state, so their energies don't measure the coupling of its spins.", "The crystal's relaxation began in space group P2_1/m with 12 atoms in the primitive cell, and didn't keep that symmetry.", "Spins are parallel out to 2.70 Å, and opposed in all of the Fe2–Fe2 pairs at 2.89 Å and in none of the Fe1–Fe2 pairs at 3.54 Å. The spins form (−1 1 1) layers 1.9 to 2.3 Å apart, two up and two down.", "This is the lowest state found from 18 collinear starts. The list's distances and energies, per Fe, are from rougher runs with fewer k-points, on one structure from earlier in the search, far from the final one. With the two compared states relaxed and with the full k-points, this state lies 37 meV per Fe below parallel spins. The order that is lowest in the list has no final run to set against this one, so the pattern of the opposed spins is in doubt. The list leaves out further states, from −2.9 up. In the list, the state at 0 is a metal.", "Parallel spins gain 25 meV per Fe by a distortion that changes the crystal's symmetry, to which an opposed order led, and the comparison allows for that."]}}